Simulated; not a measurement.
{"formula": "C20H14CdO10", "space_group": "P-1", "property": "relaxed structure and formation energy", "method": {"name": "r²SCAN+rVV10", "program": "dft", "known_error": "On molecular and organic crystals with hydrogen in our tests, none with a Hubbard U, it put 14 formation energies 0.1 eV per atom below their measured enthalpies, and made volumes 5% too small, on average. Its competing phases and elements may have used any of our builds. Put on one zero, their energies agreed within 0.13 meV per atom in nine of ten, but about one magnetic run in fifty ended in another state."}, "notes": ["The hull is built from a list of measured and predicted phases of these elements, in the same method. Most of those were relaxed by a learned potential and then loosely by DFT, which in a few left the potential's cell as it was.", "The formation energy leaves out zero-point energy, which matters with so much hydrogen.", "The cohesive energy is relative to free atoms, and not to free molecules.", "An organic compound can lie far above the hull and still keep, since its bonds change only over high barriers.", "The groups are judged by their atoms' distances, and leave out bonds to metals.", "A label such as H1 counts that element's sites, in the structure's order.", "The formation energy is relative to hcp Cd, H₂ molecules, graphite and O₂ molecules.", "Our list of phases has no other structure of this formula, so none was compared.", "In a crystal of molecules, the gap in r²SCAN+rVV10 was typically 35 to 45% narrower than by G₀W₀ in our tests."], "values": {"formation_energy_eV_per_atom": -0.475, "energy_above_hull_meV_per_atom": 195, "cohesive_energy_eV_per_atom": 5.29, "band_gap_eV": 2.78, "gap_is_direct": false, "least_direct_gap_eV": 2.83, "density_g_per_cm3": 2.04, "volume_Å3_per_atom": 9.5, "magnetic_order": "none", "covalent_groups_of_non_metals_per_formula_unit": {"C10H5O4": 2, "H2O": 2}, "dimensions_of_bonding": 0, "is_polar": false, "nearest_neighbours_Å": {"H–O": 0.99, "H–C": 1.08, "C–O": 1.23, "C–C": 1.36, "Cd–O": 2.21}, "neighbours": {"Cd": "6 O (2 at 2.21, 2 at 2.29 and 2 at 2.34 Å) [CdO₆ octahedron, angles 81 to 99°]", "H1, H4, H5, H6 and H7": "1 C at 1.08 to 1.09 Å", "H2 and H3": "1 O at 0.99 Å, facing 1 O at 1.69 to 1.70 Å (O–H···O 165 to 171°)", "C1 and C10": "2 O at 1.23 to 1.37 Å and 1 C at 1.44 to 1.51 Å", "C2, C3, C4, C6 and C9": "1 H at 1.08 to 1.09 Å and 2 C at 1.36 to 1.41 Å (C–C–C 118 to 122°)", "C5": "1 O at 1.36 Å and 2 C at 1.39 and 1.40 Å", "C7": "3 C (1 at 1.40 and 2 at 1.41 Å)", "C8": "3 C (1 at 1.36, 1 at 1.44 and 1 at 1.51 Å)", "O1": "2 H at 0.99 Å (104° apart) and 1 Cd at 2.29 Å", "O2 and O5": "1 C at 1.23 to 1.26 Å and 1 Cd at 2.21 to 2.34 Å (C–O–Cd 123 to 132°)", "O3": "2 C at 1.36 and 1.37 Å (123° apart)", "O4": "1 C at 1.26 Å"}, "lowest_mixture_of_other_formulas": [{"formula": "H2O", "space_group": "R-3", "share_of_atoms": 0.467, "formation_energy_eV_per_atom": -1.067, "structure_is_from": "the Materials Project"}, {"formula": "C", "share_of_atoms": 0.422}, {"formula": "CdCO3", "space_group": "R-3c", "share_of_atoms": 0.111, "formation_energy_eV_per_atom": -1.547, "structure_is_from": "the Materials Project"}], "energy_above_that_mixture_meV_per_atom": 195}, "measured": ["Measured at 110 K: a = 6.674 Å, b = 6.884 Å, c = 10.477 Å, α = 93.37°, β = 91.46° and γ = 112.07° (Cui et al., Acta Crystallographica E, 2011; COD 2228928). The relaxed volume is 3.8% smaller. In the measured cell, the relaxed fractional coordinates put every atom but H within 0.09 Å of its measured place, and every H within 0.30 Å. A measured place of H is often rough, above all where it was found with X-rays, which hardly see H and put it too near the atom that it is bonded to.", "Measured: volume 9.88 Å³/atom (110 K, diffraction)."], "structure": {"cell": {"a": 6.608, "b": 6.716, "c": 10.401, "alpha": 94.42, "beta": 91.72, "gamma": 111.37}, "sites": [["Cd", "1a", 0, 0, 0], ["H", "2i", 0.0933, 0.6894, 0.4571], ["H", "2i", 0.1245, 0.6702, 0.9178], ["H", "2i", 0.1296, 0.424, 0.0846], ["H", "2i", 0.1578, 0.1961, 0.3718], ["H", "2i", 0.1702, 0.687, 0.6933], ["H", "2i", 0.226, 0.7096, 0.2347], ["H", "2i", 0.4557, 0.2512, 0.2226], ["C", "2i", 0.2308, 0.1986, 0.7514], ["C", "2i", 0.2548, 0.7119, 0.4962], ["C", "2i", 0.2985, 0.7115, 0.6267], ["C", "2i", 0.322, 0.2235, 0.4082], ["C", "2i", 0.3686, 0.2255, 0.5393], ["C", "2i", 0.3879, 0.735, 0.275], ["C", "2i", 0.4216, 0.7423, 0.4105], ["C", "2i", 0.4473, 0.2404, 0.8057], ["C", "2i", 0.4897, 0.2555, 0.3257], ["C", "2i", 0.4979, 0.2542, 0.949], ["O", "2i", 0.0058, 0.3063, 0.1155], ["O", "2i", 0.064, 0.1686, 0.8087], ["O", "2i", 0.2031, 0.1942, 0.6199], ["O", "2i", 0.3141, 0.6212, 0.0096], ["O", "2i", 0.3592, 0.1407, 0.0196]], "relaxed_in": "r²SCAN+rVV10", "before_relaxation": {"source": "a measured one from the Crystallography Open Database", "space_group": "P-1", "cell": {"a": 6.674, "b": 6.884, "c": 10.477, "alpha": 93.37, "beta": 91.46, "gamma": 112.07}, "sites": [["Cd", "1a", 0, 0, 0], ["H", "2i", 0.1144, 0.6926, 0.4657], ["H", "2i", 0.1242, 0.7079, 0.9125], ["H", "2i", 0.1256, 0.3837, 0.0939], ["H", "2i", 0.182, 0.2025, 0.3782], ["H", "2i", 0.1869, 0.6917, 0.6841], ["H", "2i", 0.2487, 0.7123, 0.2398], ["H", "2i", 0.4629, 0.2538, 0.2373], ["C", "2i", 0.2311, 0.1974, 0.7506], ["C", "2i", 0.2562, 0.7127, 0.4969], ["C", "2i", 0.2996, 0.7132, 0.6265], ["C", "2i", 0.3242, 0.2242, 0.4096], ["C", "2i", 0.3718, 0.2266, 0.5398], ["C", "2i", 0.3889, 0.7351, 0.2752], ["C", "2i", 0.4221, 0.7421, 0.4109], ["C", "2i", 0.4474, 0.2396, 0.8045], ["C", "2i", 0.4912, 0.2547, 0.3267], ["C", "2i", 0.496, 0.2526, 0.9477], ["O", "2i", 0.001, 0.2968, 0.1097], ["O", "2i", 0.0653, 0.1654, 0.8084], ["O", "2i", 0.204, 0.1953, 0.6207], ["O", "2i", 0.317, 0.626, 0.0127], ["O", "2i", 0.3551, 0.1415, 0.0184]]}}, "notes_on_the_results": {"notes": ["DFT reaches this structure both by itself and after a learned potential has taken the relaxation's first steps. No distortion of lower symmetry was looked for, except any that an order of spins or orbitals brings, so the crystal may be unstable against one.", "The strongest bonds, judged by their lengths, form separate CdH₁₄C₂₀O₁₀ groups, and the shortest contact between those is H–O at 1.69 Å. Between atoms other than H it is O–O at 2.66 Å.", "No moments survive from a start with parallel spins.", "The band gap is indirect, from the zone-boundary point k = (0.5, 0, 0) to the zone-boundary point k = (0.5, −0.5, 0). The least direct gap lies at the zone-boundary point k = (0, 0, 0.5). Here k is in the reciprocal axes of the conventional cell."]}, "run_times": {"relaxation_and_ground_state": ["The learned potential PET-MAD, first guess at the structure, which DFT may not use (45 atoms): 46 s on 4 vCPUs (AMD EPYC).", "r²SCAN+rVV10 single point, 2 runs (45 atoms, 24 k-points, spin-polarised): 9 to 10 s each on 16 vCPUs (AMD EPYC).", "r²SCAN+rVV10 relaxation, 3 runs (45 atoms): from 17 s (90 k-points, 2 steps) to 30 s (24 k-points, 13 steps) on 16 vCPUs, summing to 68 s.", "r²SCAN+rVV10 single point with band energies, 3 runs (45 atoms, 24 k-points): from 16 s (bands at 82 k-points) to 20 s (bands at 15 k-points) on 16 vCPUs, summing to 53 s.", "Together these used 40 vCPU-minutes."]}}